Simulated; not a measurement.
{"material": "Cr(110) on MgGa₂O₄(001) (spinel structure)", "family": "metal films on oxides and halides", "design": {"metal": "Cr(110)", "substrate": "MgGa2O4(001)"}, "interface": "Cr(110) on MgGa₂O₄(001) (spinel structure)", "metal_structure": "bcc", "model": "A clean film on a clean face, at 0 K. It is strained to a common cell with at least six of its atoms to a layer, and never to a smaller one or a multiple of that, even where the two lattices match, so it usually meets the face at many different sites. The work of adhesion is the work to part them, or twice the metal's surface energy if that is less. The contact angle follows from it by the Young–Dupré equation.", "method": "r²SCAN+rVV10 with PAW at 450 eV, in our DFT code. The learned potential PET-MAD searched for the face's reconstruction and the film's placing, and DFT relaxed the lowest that it found, with the ceramic's lower half held and the film's outer layers rigid. There is no dipole correction. Each material's crystal and surface energy, and an insulator's band edges, were calculated once beforehand, and aren't among this design's timed runs.", "check_against_measurements": {"summary": "The work of adhesion was compared with published wetting, mostly read at second hand (Harding 1970, Ogino 1973, Li 1992, Gladkikh 2015, and others). Nearly all is of liquid drops, whose works were divided by 0.78, the median ratio of the liquids' measured tensions to the calculated surface energies. On 46 pairs, changes were 0.73 J/m² off, against 0.84 for predicting none, but changes of substrate alone were no better than predicting none, and Fe, Co and Ni on silica came out about 1 J/m² too low. So the least change is supported only for a change of metal. A single contact angle, fitted to all pairs, does better, at 0.60. Pairs that reacted in the laboratory were left out, though some are allowed here, such as Ti on MgO. The angle was not scored, and the height and the barrier are unchecked. Three pairs that were found later, on Y₂O₃ and BaTiO₃, were missed by 0.4 to 0.6 J/m², and leave those figures nearly as they are. Only 16 of the listed crystals were compared, so the rest are unchecked, as are films of Sb, Bi and compounds.", "properties": {"work of adhesion": {"bar": "missed, with an error in a change of 0.73 J/m² where at most 0.45 was allowed, and 73% of signs right where 80% were needed", "least_change_taken_as_resolved": "0.8 J/m²"}}, "failed": {"a work of adhesion's change between two substrates": "an error in a change of 0.68 J/m², against a bar of 0.45 and 0.60 for predicting no change"}}, "known_limit": "The work to part is the strained film's, while the metal's surface energy is the unstrained one. The contact angle, the cap on the work of adhesion and any interface energy therefore mix the two, and may be biased where the strain changes the film's area by over 5%, as it does in this cell. The size of that bias wasn't calculated.", "warnings": ["This face is polar, so half of its outermost plane was moved to the slab's other side. A real one may be compensated otherwise.", "This method makes chromium far too magnetic, with 2.4 to 2.8 μB inside test films and a lattice constant of 2.945 Å in our DFT code, and 2.7 μB and 2.950 Å for the crystal in VASP, against a measured 0.62 μB and 2.884 Å (as quoted by Harris-Lee et al. 2021, arXiv:2103.02532). Held nonmagnetic, in cells of other strains, its surface energy was a quarter higher, and its work to part about 0.1 J/m² higher on three oxides and 1.0 higher on one nitride. So its values needn't be real chromium's.", "The pair was screened for reactions by a potential with no spin, which can miss this metal's."], "caution": "Some of these results are doubtful; see the notes after them.", "work_of_adhesion_J_per_m2": 1.58, "work_to_part_J_per_m2": 1.58, "work_to_part_before_sides_relax_J_per_m2": 3.32, "work_to_part_by_PET_MAD_J_per_m2": 1.46, "given_back_as_sides_relax_J_per_m2": {"film": 0.29, "ceramic": 1.45}, "contact_angle_degrees": 120, "metal_surface_energy_J_per_m2": 3.13, "ceramic_surface_energy_mean_of_both_faces_J_per_m2": 1.37, "first_layer_above_highest_ceramic_atom_angstrom": 1.17, "first_layer_to_nearest_ceramic_atom": {"Cr–Mg": {"least_angstrom": 2.74, "mean_angstrom": 3.32, "film_atoms": 12, "film_atoms_near_the_least": 3, "near_means_within_angstrom": 0.35}, "Cr–O": {"least_angstrom": 1.98, "mean_angstrom": 2.36, "film_atoms": 12, "film_atoms_near_the_least": 9, "near_means_within_angstrom": 0.35}, "Cr–Ga": {"least_angstrom": 2.5, "mean_angstrom": 2.92, "film_atoms": 12, "film_atoms_near_the_least": 7, "near_means_within_angstrom": 0.35}}, "in_the_top_angstrom_of_a_cell_of_the_bare_face": "8 O, 3 Mg and 4 Ga", "area_angstrom2": 69.2, "film_principal_strains": [-0.0012, -0.0583], "angle_as_laid_between_film_shortest_in_plane_bond_and_face_shortest_repeat_degrees": 33.7, "k_mesh": [3, 3, 1], "electron_barrier_with_HSE06_edges_eV": 1.14, "ceramic_HSE06_gap_on_its_mesh_eV": 5.2, "barrier_range_over_the_middle_atoms_eV": 0.66, "barrier_definition": "The bulk's HSE06 conduction edge, lined up on the electrostatic potential at the slab's middle atoms, less the slab's r²SCAN+rVV10 Fermi level. The range is the span of those atoms' line-ups. That span is between single sites of a thin, relaxed slab, and isn't the mean's error. In 173 test designs the innermost atoms alone moved the mean by at most about 0.25 eV.", "bulk_HSE06_and_r2SCAN_edges_seconds_on_16_CPUs": 27, "structure_relaxed_by_PET_MAD": {"cell_angstrom": [[5.883, 5.883, 0.0], [-5.883, 5.883, 0.0], [0.0, 0.0, 25.764]], "elements": ["Mg", "O", "O", "O", "O", "Ga", "Ga", "Ga", "Ga", "O", "O", "O", "O", "Mg", "Mg", "O", "O", "O", "O", "Ga", "Ga", "Ga", "Ga", "O", "O", "O", "O", "Mg", "Mg", "O", "O", "O", "O", "Ga", "Ga", "Ga", "Ga", "O", "O", "O", "O", "Mg", "Mg", "O", "O", "O", "O", "Ga", "Ga", "Ga", "Ga", "O", "O", "O", "O", "Mg", "Cr", "Cr", "Cr", "Cr", "Cr", "Cr", "Cr", "Cr", "Cr", "Cr", "Cr", "Cr", "Cr", "Cr", "Cr", "Cr", "Cr", "Cr", "Cr", "Cr", "Cr", "Cr", "Cr", "Cr", "Cr", "Cr", "Cr", "Cr", "Cr", "Cr", "Cr", "Cr", "Cr", "Cr", "Cr", "Cr", "Cr", "Cr", "Cr", "Cr", "Cr", "Cr", "Cr", "Cr", "Cr", "Cr", "Cr", "Cr"], "positions_angstrom": [[-1.439, 1.466, 5.757], [0.004, 5.614, 5.52], [-0.006, 11.727, 5.5], [0.004, 2.979, 5.5], [-0.006, 9.092, 5.522], [-1.426, 10.294, 5.784], [-1.409, 4.402, 5.764], [1.422, 4.412, 5.784], [1.407, 10.305, 5.764], [3.06, 5.731, 5.735], [-3.066, 5.73, 5.709], [2.822, 3.096, 5.731], [-2.819, 3.093, 5.712], [1.44, 1.476, 5.753], [-0.002, 7.354, 6.497], [1.621, 4.428, 7.716], [-4.273, 4.397, 7.688], [4.261, 4.395, 7.716], [-1.611, 4.428, 7.688], [-2.91, 8.828, 7.816], [2.905, 8.835, 7.774], [-2.906, 5.873, 7.773], [2.908, 5.879, 7.814], [-1.558, 7.348, 7.798], [4.197, 7.361, 7.781], [-4.199, 7.348, 7.779], [1.556, 7.36, 7.799], [-0.0, 10.296, 8.787], [-0.0, 4.412, 8.787], [-2.924, 8.641, 9.794], [2.93, 8.675, 9.696], [-2.939, 6.008, 9.717], [2.947, 6.067, 9.817], [-4.465, 7.324, 9.717], [1.439, 7.377, 9.75], [-1.444, 7.352, 9.768], [-1.468, 1.463, 9.746], [-0.097, 2.807, 9.955], [0.025, 8.724, 10.015], [-0.036, 0.11, 10.072], [-0.03, 6.029, 9.928], [2.826, 5.833, 11.807], [-2.795, 4.38, 10.767], [-1.359, 7.42, 11.851], [-1.716, 1.682, 11.977], [1.36, 1.591, 11.675], [1.379, 7.238, 11.814], [0.507, 11.706, 12.138], [-0.091, 5.906, 11.927], [-0.052, 3.013, 11.94], [0.273, 8.776, 12.008], [1.295, 4.492, 12.023], [1.643, 10.179, 11.98], [-2.2, 10.029, 13.035], [-1.346, 4.46, 12.019], [2.911, 2.773, 11.807], [0.48, 2.495, 14.44], [3.46, 5.526, 14.408], [-1.444, 4.59, 14.036], [1.368, 7.414, 14.149], [-3.511, 6.539, 14.365], [-0.601, 9.64, 14.18], [2.871, 3.101, 14.486], [-0.036, 0.165, 14.481], [0.923, 4.882, 14.178], [-1.906, 1.819, 13.76], [-1.131, 7.032, 14.144], [-3.996, 4.066, 14.104], [1.893, 4.069, 16.25], [-1.072, 1.134, 16.294], [-0.08, 6.004, 16.142], [-3.003, 3.074, 16.057], [-1.982, 7.989, 16.204], [-4.948, 4.996, 16.223], [1.425, 1.592, 16.31], [4.346, 4.556, 16.318], [-0.589, 3.542, 16.153], [2.376, 6.542, 16.124], [-2.507, 5.501, 16.142], [0.443, 8.456, 16.113], [0.428, 2.577, 18.182], [3.369, 5.519, 18.182], [-1.533, 4.538, 18.182], [1.408, 7.48, 18.182], [-3.494, 6.499, 18.182], [-0.553, 9.441, 18.182], [2.879, 3.067, 18.182], [-0.062, 0.126, 18.182], [0.918, 5.028, 18.182], [-2.024, 2.087, 18.182], [-1.043, 6.989, 18.182], [-3.985, 4.048, 18.182], [1.898, 4.048, 20.264], [-1.043, 1.106, 20.264], [-0.062, 6.009, 20.264], [-3.004, 3.067, 20.264], [-2.024, 7.97, 20.264], [-4.965, 5.028, 20.264], [1.408, 1.596, 20.264], [4.35, 4.538, 20.264], [-0.553, 3.558, 20.264], [2.389, 6.499, 20.264], [-2.514, 5.519, 20.264], [0.428, 8.46, 20.264]]}, "structure_relaxed_by_DFT": {"cell_angstrom": [[5.883, 5.883, 0.0], [-5.883, 5.883, 0.0], [0.0, 0.0, 25.764]], "elements": ["Mg", "O", "O", "O", "O", "Ga", "Ga", "Ga", "Ga", "O", "O", "O", "O", "Mg", "Mg", "O", "O", "O", "O", "Ga", "Ga", "Ga", "Ga", "O", "O", "O", "O", "Mg", "Mg", "O", "O", "O", "O", "Ga", "Ga", "Ga", "Ga", "O", "O", "O", "O", "Mg", "Mg", "O", "O", "O", "O", "Ga", "Ga", "Ga", "Ga", "O", "O", "O", "O", "Mg", "Cr", "Cr", "Cr", "Cr", "Cr", "Cr", "Cr", "Cr", "Cr", "Cr", "Cr", "Cr", "Cr", "Cr", "Cr", "Cr", "Cr", "Cr", "Cr", "Cr", "Cr", "Cr", "Cr", "Cr", "Cr", "Cr", "Cr", "Cr", "Cr", "Cr", "Cr", "Cr", "Cr", "Cr", "Cr", "Cr", "Cr", "Cr", "Cr", "Cr", "Cr", "Cr", "Cr", "Cr", "Cr", "Cr", "Cr", "Cr"], "positions_angstrom": [[-1.439, 1.466, 5.757], [0.004, 5.614, 5.52], [-0.006, 11.727, 5.5], [0.004, 2.979, 5.5], [-0.006, 9.092, 5.522], [-1.426, 10.294, 5.784], [-1.409, 4.402, 5.764], [1.422, 4.412, 5.784], [1.407, 10.305, 5.764], [3.06, 5.731, 5.735], [-3.066, 5.73, 5.709], [2.822, 3.096, 5.731], [-2.819, 3.093, 5.712], [1.44, 1.476, 5.753], [-0.002, 7.354, 6.497], [1.621, 4.428, 7.716], [-4.273, 4.397, 7.688], [4.261, 4.395, 7.716], [-1.611, 4.428, 7.688], [-2.91, 8.828, 7.816], [2.905, 8.835, 7.774], [-2.906, 5.873, 7.773], [2.908, 5.879, 7.814], [-1.558, 7.348, 7.798], [4.197, 7.361, 7.781], [-4.199, 7.348, 7.779], [1.556, 7.36, 7.799], [0.0, 10.296, 8.787], [0.0, 4.412, 8.787], [-2.927, 8.649, 9.785], [2.907, 8.691, 9.692], [-2.944, 6.007, 9.698], [2.916, 6.056, 9.794], [-4.481, 7.321, 9.716], [1.438, 7.377, 9.758], [-1.465, 7.353, 9.785], [-1.48, 1.466, 9.808], [-0.067, 2.801, 9.91], [0.011, 8.713, 9.992], [-0.028, 0.097, 10.021], [-0.032, 6.038, 9.897], [2.871, 5.852, 11.793], [-2.834, 4.396, 10.768], [-1.415, 7.364, 11.837], [-1.588, 1.522, 11.83], [1.374, 1.572, 11.674], [1.371, 7.246, 11.829], [0.383, 11.745, 12.1], [-0.11, 5.863, 11.851], [-0.078, 2.946, 11.924], [0.221, 8.815, 11.965], [1.284, 4.501, 12.027], [1.602, 10.239, 11.97], [-2.258, 10.057, 13.058], [-1.352, 4.412, 11.97], [2.874, 2.818, 11.797], [0.442, 2.558, 14.505], [3.465, 5.562, 14.465], [-1.48, 4.575, 14.033], [1.406, 7.474, 14.063], [-3.521, 6.581, 14.339], [-0.618, 9.644, 14.173], [2.833, 3.092, 14.524], [-0.041, 0.176, 14.555], [0.969, 4.947, 14.148], [-1.878, 1.989, 13.808], [-1.092, 7.085, 14.115], [-3.985, 4.12, 14.02], [1.9, 4.089, 16.457], [-1.061, 1.152, 16.475], [-0.062, 6.04, 16.308], [-2.984, 3.091, 16.259], [-1.984, 8.007, 16.398], [-4.938, 5.029, 16.41], [1.435, 1.616, 16.497], [4.367, 4.58, 16.481], [-0.56, 3.592, 16.377], [2.374, 6.545, 16.366], [-2.496, 5.537, 16.319], [0.448, 8.5, 16.294], [0.439, 2.606, 18.5], [3.381, 5.547, 18.5], [-1.522, 4.567, 18.5], [1.42, 7.508, 18.5], [-3.483, 6.528, 18.5], [-0.541, 9.47, 18.5], [2.891, 3.096, 18.501], [-0.051, 0.154, 18.501], [0.93, 5.057, 18.501], [-2.012, 2.116, 18.501], [-1.031, 7.018, 18.501], [-3.973, 4.077, 18.501], [1.91, 4.077, 20.583], [-1.032, 1.135, 20.583], [-0.051, 6.038, 20.583], [-2.992, 3.096, 20.583], [-2.012, 7.999, 20.583], [-4.954, 5.057, 20.583], [1.42, 1.625, 20.583], [4.362, 4.567, 20.583], [-0.541, 3.586, 20.583], [2.4, 6.528, 20.583], [-2.502, 5.547, 20.583], [0.439, 8.489, 20.583]]}, "notes_on_the_results": {"warnings": ["The ceramic's top, from which the height is taken, is at its highest O, and 1.01 Å above the bare face's. Of the atoms in its outer 1 Å, 1 of 8 O has risen by 1.01 Å, 3 of 4 Ga have risen by 0.15 to 0.32 Å, 1 of 8 O has sunk by 0.15 Å and 1 of 3 Mg has sunk by 0.29 Å. The rest have kept their heights within 0.1 Å."]}, "run_times": ["search of a film's placings with PET-MAD (104 atoms): 96 s on 16 vCPUs (AMD EPYC).", "r²SCAN+rVV10 relaxation of a slab in our DFT code (104 atoms): 582 s on 60 vCPUs (AMD EPYC).", "r²SCAN+rVV10 relaxation of a slab in our DFT code, 5 runs (48 to 56 atoms): 29 to 477 s each on 16 vCPUs (AMD EPYC).", "r²SCAN+rVV10 levels of a slab in our DFT code (104 atoms): 74 s on 60 vCPUs (AMD EPYC)."]}